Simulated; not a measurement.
{"material": "amorphous Mg₀.₆Y₀.₄O₁.₂ on GaN", "family": "amorphous insulators on GaN and silicon carbide", "design": {"channel": "GaN", "host": "Mg", "guest": "Y", "share": 0.4, "nitrogen": 0}, "what": "one cell of amorphous Mg₀.₆Y₀.₄O₁.₂", "formula": "Mg30Y20O60", "method": "Quenched from the melt with the learned potential PET-MAD, which also gave the vibrations, and relaxed with its cell in r²SCAN (our DFT code). The gap with vibrations is from one snapshot, so its difference from the gap at rest is noisy. A gap is at Γ. It passes over one filled level for every 20 anions, and up to as many empty ones that are spread over fewer than ten atoms. The optical permittivity is from r²SCAN in VASP.", "check_against_measurements": {"summary": "Barriers for holes were compared with 18 photoemission values from three groups, mostly of simple oxides on GaN. A change of insulator within one group's values was 0.63 eV off, against 1.03 eV for predicting no change, but among the metal oxides alone it was hardly better than predicting no change. Barriers for electrons failed the same check (1.6 eV off, no better than no change), and oxynitrides, the interface's own dipole and the other properties are unchecked.", "properties": {"barrier for holes": {"bar": "missed, with an error in a change of 0.63 eV, where 0.5 was allowed and predicting no change gives 1.03", "least_change_taken_as_resolved": "0.65 eV"}}, "failed": {"barrier for electrons": "an error in a change of 1.63 eV, against a bar of 0.50 and 1.60 for predicting no change"}}, "caveats": ["The hybrid's gaps of these glasses can miss those of real films by about 2 eV either way. Silica's is 9.9 eV against a measured 8.9 (Afanas'ev and Stesmans, 2000), and MgO's barriers on GaN are 2.3 eV for holes and 0.1 for electrons, against a measured 1.2 and 2.8 (Supardan and colleagues, 2019)."], "caution": "Some of these results are doubtful; see the notes after them.", "quench_ps": 13.8, "partly_crystallised": false, "density_g_cm3": 4.02, "optical_permittivity_zz": 3.375, "gap_ev": {"r2scan": 3.954, "hse06": 4.894, "dielectric_dependent_pbe0": 6.055, "dielectric_dependent_pbe0_with_vibrations": 5.722}, "cations": {"Mg": {"anions_around": 4.5, "median_bond_angstrom": 2.016}, "Y": {"anions_around": 6.05, "median_bond_angstrom": 2.286}}, "largest_force_left_ev_angstrom": 0.035, "structure_from_learned_potential": {"lattice_angstrom": [[11.26, 0.0, 0.0], [0.0, 11.26, 0.0], [0.0, 0.0, 11.26]], "sites_fractional": [["O", 0.3012, 0.8685, 0.9715], ["O", 0.5076, 0.8395, 0.1838], ["O", 0.1519, 0.4505, 0.1501], ["Y", 0.8107, 0.4453, 0.362], ["O", 0.2979, 0.7651, 0.4788], ["Mg", 0.9089, 0.6821, 0.4055], ["O", 0.7692, 0.4587, 0.7462], ["O", 0.3369, 0.7939, 0.7189], ["O", 0.6804, 0.321, 0.282], ["Y", 0.5207, 0.4154, 0.9071], ["O", 0.0301, 0.8484, 0.7525], ["Mg", 0.8434, 0.6311, 0.1224], ["O", 0.4454, 0.2082, 0.4768], ["Y", 0.9344, 0.8361, 0.9268], ["Mg", 0.5787, 0.0783, 0.5343], ["Y", 0.837, 0.4167, 0.9293], ["Mg", 0.2885, 0.3233, 0.3913], ["Mg", 0.6911, 0.4196, 0.1383], ["Mg", 0.0429, 0.5862, 0.8362], ["Mg", 0.3242, 0.5146, 0.2248], ["Mg", 0.1835, 0.4174, 0.7064], ["O", 0.8677, 0.4585, 0.1464], ["O", 0.4798, 0.085, 0.1517], ["Mg", 0.9015, 0.4744, 0.629], ["O", 0.3807, 0.0844, 0.8782], ["O", 0.6639, 0.5385, 0.0011], ["O", 0.8588, 0.2364, 0.803], ["O", 0.7402, 0.7215, 0.7567], ["O", 0.553, 0.2999, 0.7551], ["O", 0.782, 0.7846, 0.0537], ["O", 0.1316, 0.1138, 0.8392], ["Mg", 0.2805, 0.2165, 0.831], ["Y", 0.0896, 0.0972, 0.2454], ["O", 0.4876, 0.5541, 0.7787], ["O", 0.5476, 0.7706, 0.9338], ["O", 0.1999, 0.1391, 0.0981], ["Mg", 0.5347, 0.3293, 0.3749], ["Y", 0.6623, 0.9034, 0.7647], ["Mg", 0.0015, 0.3495, 0.1532], ["Y", 0.3451, 0.8142, 0.2994], ["Y", 0.4763, 0.9489, 0.0097], ["O", 0.465, 0.9495, 0.4235], ["O", 0.7715, 0.6044, 0.489], ["O", 0.904, 0.6179, 0.9382], ["O", 0.493, 0.9817, 0.6705], ["Mg", 0.1847, 0.0129, 0.9773], ["O", 0.3992, 0.3495, 0.2586], ["Mg", 0.2169, 0.4691, 0.9875], ["Y", 0.2994, 0.0606, 0.4695], ["O", 0.247, 0.4893, 0.393], ["O", 0.3405, 0.3373, 0.9499], ["O", 0.4461, 0.6351, 0.3055], ["O", 0.1844, 0.6378, 0.9259], ["Mg", 0.4499, 0.3216, 0.6197], ["Mg", 0.3376, 0.9621, 0.7599], ["O", 0.9666, 0.0838, 0.5889], ["Y", 0.598, 0.9918, 0.2739], ["Mg", 0.8406, 0.8803, 0.1914], ["Mg", 0.1137, 0.52, 0.5033], ["O", 0.8377, 0.9845, 0.8578], ["O", 0.5369, 0.7088, 0.5528], ["O", 0.0893, 0.4115, 0.8595], ["Mg", 0.8916, 0.7643, 0.6606], ["Y", 0.7717, 0.1307, 0.9811], ["O", 0.2092, 0.9591, 0.3222], ["Y", 0.6391, 0.5768, 0.6579], ["O", 0.9367, 0.2534, 0.0246], ["O", 0.2296, 0.5713, 0.6304], ["O", 0.757, 0.0488, 0.1593], ["Mg", 0.7281, 0.2921, 0.6893], ["Mg", 0.4322, 0.8437, 0.5739], ["O", 0.9491, 0.7161, 0.2365], ["O", 0.6889, 0.5788, 0.2401], ["Mg", 0.7176, 0.6818, 0.9199], ["O", 0.792, 0.9055, 0.6242], ["O", 0.5235, 0.4463, 0.5166], ["Y", 0.3787, 0.5855, 0.5033], ["Mg", 0.0737, 0.8336, 0.3072], ["Mg", 0.0793, 0.0146, 0.7051], ["Y", 0.3648, 0.2275, 0.1107], ["Mg", 0.0208, 0.242, 0.8736], ["Mg", 0.5365, 0.1285, 0.7862], ["Mg", 0.0779, 0.5828, 0.241], ["O", 0.0555, 0.389, 0.5972], ["O", 0.9897, 0.5275, 0.3848], ["O", 0.6149, 0.0339, 0.9072], ["Y", 0.3728, 0.6868, 0.8683], ["Mg", 0.7844, 0.1792, 0.2775], ["O", 0.7069, 0.0877, 0.4088], ["O", 0.9591, 0.9676, 0.2899], ["Mg", 0.1808, 0.7659, 0.0492], ["O", 0.6789, 0.1217, 0.6704], ["O", 0.8232, 0.3432, 0.5295], ["O", 0.0641, 0.9005, 0.0458], ["O", 0.9944, 0.6197, 0.6659], ["Mg", 0.8404, 0.08, 0.7105], ["Y", 0.9963, 0.2474, 0.4947], ["O", 0.9468, 0.2483, 0.2978], ["O", 0.2259, 0.9797, 0.6237], ["O", 0.2938, 0.2931, 0.6784], ["Y", 0.1608, 0.7644, 0.6244], ["O", 0.7385, 0.8462, 0.337], ["O", 0.395, 0.5599, 0.0509], ["Y", 0.5465, 0.6606, 0.1147], ["Y", 0.6301, 0.6974, 0.3835], ["Y", 0.8565, 0.9612, 0.4587], ["O", 0.1742, 0.1968, 0.3992], ["O", 0.6753, 0.3085, 0.9983], ["O", 0.1953, 0.7161, 0.2182], ["O", 0.0016, 0.8031, 0.4833]]}, "structure_after_r2scan": {"lattice_angstrom": [[11.193, -0.23, 0.064], [-0.23, 11.408, -0.025], [0.064, -0.025, 11.221]], "sites_fractional": [["O", 0.2983, 0.876, 0.9538], ["O", 0.5017, 0.8404, 0.1784], ["O", 0.1524, 0.4555, 0.1528], ["Y", 0.812, 0.4469, 0.3633], ["O", 0.2957, 0.758, 0.4787], ["Mg", 0.9179, 0.6789, 0.4111], ["O", 0.7673, 0.4596, 0.7503], ["O", 0.3374, 0.7882, 0.7166], ["O", 0.6836, 0.3183, 0.2822], ["Y", 0.5222, 0.4166, 0.9024], ["O", 0.0295, 0.8507, 0.754], ["Mg", 0.8386, 0.631, 0.1242], ["O", 0.4453, 0.2075, 0.4774], ["Y", 0.9305, 0.841, 0.9253], ["Mg", 0.5804, 0.0756, 0.5347], ["Y", 0.8399, 0.4159, 0.9317], ["Mg", 0.2958, 0.3151, 0.3971], ["Mg", 0.6872, 0.4196, 0.14], ["Mg", 0.0438, 0.5895, 0.8387], ["Mg", 0.3256, 0.5042, 0.2285], ["Mg", 0.1817, 0.4181, 0.7085], ["O", 0.87, 0.4608, 0.1486], ["O", 0.481, 0.0829, 0.1518], ["Mg", 0.9052, 0.473, 0.6344], ["O", 0.3789, 0.0896, 0.8787], ["O", 0.662, 0.5374, 0.0024], ["O", 0.8576, 0.2398, 0.8042], ["O", 0.7433, 0.7218, 0.7579], ["O", 0.5514, 0.2973, 0.7536], ["O", 0.7769, 0.7808, 0.0554], ["O", 0.1274, 0.1191, 0.8386], ["Mg", 0.283, 0.2172, 0.8256], ["Y", 0.0933, 0.0994, 0.2484], ["O", 0.4874, 0.5509, 0.7724], ["O", 0.5461, 0.7725, 0.9289], ["O", 0.2056, 0.1378, 0.0996], ["Mg", 0.5364, 0.3278, 0.3735], ["Y", 0.6584, 0.8976, 0.7699], ["Mg", 0.0008, 0.3513, 0.1564], ["Y", 0.3423, 0.811, 0.3009], ["Y", 0.4737, 0.9483, 0.0103], ["O", 0.4636, 0.9504, 0.4264], ["O", 0.7731, 0.6054, 0.487], ["O", 0.904, 0.6195, 0.9411], ["O", 0.4946, 0.9768, 0.6757], ["Mg", 0.1846, 0.0191, 0.9736], ["O", 0.4021, 0.3433, 0.2554], ["Mg", 0.2205, 0.4719, 0.9902], ["Y", 0.2978, 0.0565, 0.4719], ["O", 0.2578, 0.4773, 0.399], ["O", 0.3386, 0.3389, 0.9471], ["O", 0.4449, 0.6366, 0.3044], ["O", 0.1876, 0.6384, 0.927], ["Mg", 0.4519, 0.3224, 0.6183], ["Mg", 0.3366, 0.9527, 0.7691], ["O", 0.9667, 0.0847, 0.5899], ["Y", 0.5967, 0.9905, 0.2734], ["Mg", 0.8362, 0.8812, 0.1911], ["Mg", 0.1206, 0.5131, 0.4981], ["O", 0.8363, 0.9875, 0.8605], ["O", 0.5409, 0.7102, 0.5551], ["O", 0.0827, 0.4162, 0.8612], ["Mg", 0.8925, 0.7687, 0.658], ["Y", 0.7684, 0.1334, 0.9818], ["O", 0.2106, 0.9588, 0.3222], ["Y", 0.6448, 0.5771, 0.655], ["O", 0.9348, 0.2555, 0.0275], ["O", 0.2271, 0.5711, 0.6334], ["O", 0.7576, 0.049, 0.1579], ["Mg", 0.7279, 0.293, 0.6899], ["Mg", 0.4337, 0.8422, 0.5736], ["O", 0.9436, 0.7163, 0.2399], ["O", 0.6861, 0.5751, 0.2396], ["Mg", 0.7242, 0.6741, 0.9184], ["O", 0.7884, 0.906, 0.6262], ["O", 0.5262, 0.4481, 0.5125], ["Y", 0.3809, 0.5847, 0.5104], ["Mg", 0.0707, 0.8381, 0.2999], ["Mg", 0.0787, 0.0153, 0.7042], ["Y", 0.3749, 0.2243, 0.1025], ["Mg", 0.0201, 0.2446, 0.8757], ["Mg", 0.5371, 0.1262, 0.7841], ["Mg", 0.0721, 0.5887, 0.2299], ["O", 0.0545, 0.3893, 0.5977], ["O", 0.9966, 0.5311, 0.3832], ["O", 0.6123, 0.0344, 0.906], ["Y", 0.3759, 0.6823, 0.8623], ["Mg", 0.786, 0.1798, 0.2766], ["O", 0.7102, 0.0861, 0.4086], ["O", 0.959, 0.9679, 0.2885], ["Mg", 0.1805, 0.7726, 0.0411], ["O", 0.68, 0.1253, 0.6682], ["O", 0.8228, 0.3473, 0.5302], ["O", 0.0644, 0.9015, 0.0434], ["O", 0.9921, 0.6237, 0.6684], ["Mg", 0.8379, 0.0827, 0.712], ["Y", 0.9935, 0.247, 0.4957], ["O", 0.9506, 0.2484, 0.299], ["O", 0.2279, 0.9749, 0.6298], ["O", 0.2919, 0.2989, 0.6757], ["Y", 0.1591, 0.7618, 0.626], ["O", 0.7297, 0.8496, 0.3344], ["O", 0.3955, 0.5579, 0.0486], ["Y", 0.5464, 0.6627, 0.1134], ["Y", 0.6318, 0.6929, 0.3833], ["Y", 0.8542, 0.96, 0.4589], ["O", 0.1741, 0.1919, 0.4063], ["O", 0.6716, 0.3091, 0.9993], ["O", 0.1891, 0.7253, 0.2112], ["O", 0.9977, 0.8084, 0.4878]]}, "notes_on_the_results": {"known_limit": "Against 12 measured cases on GaN and SiC, ten of this method's conduction edges were within about 0.8 eV, as often high as low. MgO's was about 3 eV too low, and that of an oxide of Al and Ti 1.5 eV too high. So a change in the barrier for electrons between insulators was no better than predicting none. "}, "run_times": ["r²SCAN and HSE06 on the channel's crystal in our DFT code (4 atoms): 11 s on 16 vCPUs (Intel Xeon).", "melt, quench and vibrations of the glass with PET-MAD, 6 runs (110 atoms): 3,032 to 3,095 s each on 4 vCPUs (AMD EPYC).", "r²SCAN relaxation of the glass in our DFT code, 6 runs (110 atoms): 83 to 278 s each on 16 vCPUs (AMD EPYC, Intel Xeon).", "levels of the glass in our DFT code, once with HSE06 and twice with dielectric-dependent PBE0, 6 runs (110 atoms): 227 to 669 s each on 16 vCPUs (AMD EPYC, Intel Xeon).", "melt and quench of the insulator on the channel with PET-MAD, 10 runs (298 atoms): 686 to 2,311 s each on 16 vCPUs (AMD EPYC, Intel Xeon).", "r²SCAN relaxation of the stack in our DFT code, 10 runs (388 atoms): 307 to 519 s each on 16 vCPUs (AMD EPYC, Intel Xeon)."]}